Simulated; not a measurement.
{"material": "amorphous SiO₂/largely crystalline HfO₂ with an oxide layer of 50% Ba and 50% Mg", "family": "dipole layers between amorphous silica and largely crystalline hafnia", "design": {"dopant": "Ba", "codopant": "Mg", "share": 50}, "added_cations_1e14_per_cm2": {"Ba": 3.63, "Mg": 3.63}, "method": "Learned potentials made this structure. NEP89 quenched the two films, and PET-MAD relaxed them, and then, with every mass set to 25 u, melted the middle of the stack at 5000 K, held it at 3200 K for 4.5 ps, cooled it to 1400 K in 9 ps and then to 100 K, and relaxed it. r²SCAN at 500 eV (PAW, Γ point, dipole correction) then relaxed it for up to 12 steps, towards 0.12 eV/Å. Atoms tagged 0 stayed where the potentials put them, and those tagged 2 moved as one body. The undoped stacks' and crystalline oxides' values were calculated beforehand in the DFT code, with the same PAW files. A threshold shift is the vacuum step of a blank, which is the same stack with a layer of HfO₂, less this stack's.", "check_against_measurements": "This method missed its check: for six elements, differences between mean shifts were 0.32 V off, where 0.25 was allowed and predicting no change gives 0.44. That supports a large change's direction, and not its size. The other quantities are unchecked. No measured shift was compared for Ba.", "limits": "There is no silicon channel, gate metal or fixed charge, and the layer was put at the interface by hand. The potentials have no explicit long-range electrostatics. PET-MAD's energies favour large dipoles more than r²SCAN's do, so it probably exaggerates differences between layers. The slab's free faces can set its gap. The melt's height is fixed by an assumed volume for each oxide, which the added thickness mostly repeats.", "note": "This is one small glass. Its step scatters from glass to glass by 0.6 to 1.2 V, depending on the layer, so only the mean of many is a prediction. A state's shares are as the DFT code divides it among the atoms, and another division would give other shares.", "zero_of_the_shifts": "The blank only adds HfO₂ to HfO₂, which should shift nothing, yet its vacuum step lies 0.26 ± 0.05 V from that of the stack with no layer, for an unknown cause. So the zero of these shifts is unsure by about that much, and those from the blank were mostly more negative than the measured ones.", "threshold_shift_of_all_cells_V": {"mean": -0.983, "standard_error": 0.074, "cells": 128, "mean_from_the_stack_with_no_layer": -0.718}, "r2SCAN": {"vacuum_step_hafnia_less_silica_eV": 0.685, "slab_gap_eV": 3.077, "highest_filled_state_shares": {"O": 0.95, "Si": 0.0, "Hf": 0.05, "Mg": 0.0, "Ba": 0.0}, "lowest_empty_state_shares": {"O": 0.6, "Si": 0.28, "Hf": 0.0, "Mg": 0.1, "Ba": 0.02}, "threshold_shift_V": -2.269, "largest_force_left_eV_per_angstrom": 0.113, "dopants": {"Ba": {"effective_coordination_number": 4.99, "oxygen_bond_angstrom": 2.716, "share_of_its_oxygens_on_Si": 0.28, "share_of_its_oxygens_on_Hf": 0.83}, "Mg": {"effective_coordination_number": 3.36, "oxygen_bond_angstrom": 1.964, "share_of_its_oxygens_on_Si": 0.77, "share_of_its_oxygens_on_Hf": 0.23}}, "Si_O_Si_bridges": 43, "oxygens_on_one_Si": 10, "O_O_bonds": 0}, "structure_from_the_learned_potentials": {"cell_angstrom": [10.5, 10.5, 29.0], "elements": "O O Si O O O O Si O O O Si O O O Si O Si Si O O O O O O O Si O Si Si O O O Si O O Si O Si O Si O O O O Si O O Si O Si O O O O Si O O Si O O Si Si O O Si Si O Si Si O O O Hf O Hf O Hf Hf Hf Hf Hf O O O O O Hf O O O O O O O Hf O Hf O Hf O Hf O O Hf O Hf O Hf O O O Hf O O O O Hf O O O O O Hf O Hf Hf O O O Hf O Hf O O O O Hf O Hf O O O O O Mg Mg Mg O O Ba Ba O Mg O O O Ba O Ba", "tags": "0111011001111001111101001101100101010000011001100000110001111011000011011112221212222212111212112221222111221211112221221212112112111111222221211111111111111111", "positions_angstrom": [[8.967, 6.445, 8.303], [8.893, 5.947, 15.696], [0.839, 2.064, 11.116], [5.301, 6.087, 10.244], [9.405, 0.626, 8.189], [8.768, 8.068, 14.282], [9.242, 4.954, 10.435], [9.169, 3.607, 6.434], [5.308, 5.463, 5.475], [7.285, 3.249, 15.085], [7.603, 9.721, 12.83], [8.215, 8.176, 12.799], [4.908, 8.442, 11.067], [7.286, 8.563, 8.066], [1.901, 3.538, 7.716], [8.987, 7.541, 15.812], [8.537, 0.429, 10.701], [1.987, 4.285, 9.112], [9.661, 10.49, 9.638], [2.847, 9.511, 9.837], [4.008, 9.13, 7.555], [3.548, 4.77, 9.346], [6.119, 5.39, 7.907], [0.86, 5.498, 8.976], [6.034, 0.525, 11.198], [7.564, 1.799, 12.909], [3.455, 10.267, 8.551], [8.379, 4.354, 12.88], [3.34, 8.902, 11.276], [6.698, 5.622, 6.356], [3.082, 10.198, 5.393], [2.388, 7.75, 11.779], [2.336, 0.606, 7.727], [7.473, 0.521, 11.894], [7.866, 4.524, 6.008], [9.072, 7.214, 18.216], [9.377, 0.523, 6.562], [7.292, 7.122, 6.0], [1.704, 3.716, 6.113], [3.676, 7.601, 5.26], [1.979, 0.696, 6.132], [9.434, 7.93, 11.836], [6.78, 7.246, 12.541], [3.804, 6.419, 7.44], [4.608, 0.813, 9.074], [3.309, 1.237, 12.566], [5.988, 2.97, 9.998], [8.884, 2.026, 6.109], [8.414, 7.812, 8.977], [9.402, 3.874, 8.019], [4.685, 5.792, 8.631], [0.396, 0.261, 5.984], [1.646, 3.2, 10.251], [1.723, 1.637, 12.42], [2.661, 4.949, 5.55], [9.754, 5.168, 8.924], [0.123, 4.007, 5.751], [0.495, 0.721, 10.256], [7.271, 3.327, 13.446], [5.75, 3.857, 13.083], [7.427, 7.548, 10.208], [7.172, 8.71, 6.432], [9.702, 4.402, 11.916], [4.046, 2.131, 11.392], [8.358, 9.813, 6.063], [4.127, 9.036, 5.939], [3.829, 6.07, 5.857], [2.122, 2.226, 5.556], [6.086, 7.363, 11.044], [5.242, 1.619, 10.311], [5.762, 9.239, 5.766], [9.624, 8.868, 9.332], [7.318, 9.696, 20.08], [7.277, 3.144, 18.569], [8.979, 4.402, 18.068], [3.838, 9.426, 22.206], [0.336, 5.544, 23.685], [2.085, 1.589, 23.309], [3.81, 8.329, 18.056], [7.333, 4.182, 22.216], [5.558, 5.862, 19.643], [2.086, 6.841, 23.314], [9.076, 5.592, 21.734], [7.338, 7.99, 23.74], [9.073, 0.341, 21.722], [0.335, 7.987, 23.736], [3.825, 9.723, 19.989], [0.335, 4.178, 22.211], [9.026, 9.768, 18.098], [0.313, 1.688, 19.591], [7.272, 1.701, 19.952], [5.588, 8.311, 21.925], [3.859, 1.75, 19.661], [2.084, 5.591, 21.73], [10.446, 8.151, 16.257], [0.276, 8.414, 18.381], [7.333, 2.737, 23.738], [7.335, 9.428, 22.206], [9.082, 3.065, 21.922], [9.094, 5.79, 19.648], [9.084, 8.311, 21.922], [0.334, 9.427, 22.207], [7.33, 0.295, 23.68], [0.289, 4.425, 20.03], [7.342, 8.362, 18.512], [0.322, 6.968, 19.919], [9.081, 1.591, 23.308], [5.584, 3.065, 21.924], [2.146, 0.58, 19.514], [5.587, 5.594, 21.732], [3.854, 4.448, 19.977], [3.803, 6.976, 19.685], [0.373, 3.221, 18.23], [3.925, 3.86, 16.164], [3.837, 0.292, 23.679], [2.087, 3.062, 21.919], [0.336, 2.735, 23.731], [9.054, 0.602, 19.584], [5.582, 0.342, 21.72], [3.836, 7.986, 23.736], [7.353, 4.421, 20.134], [2.086, 8.312, 21.922], [2.073, 9.8, 17.925], [5.587, 6.841, 23.318], [5.672, 7.229, 18.101], [3.884, 3.31, 18.152], [5.583, 1.588, 23.309], [7.592, 8.232, 16.41], [1.941, 7.245, 18.054], [0.327, 0.294, 23.678], [5.513, 0.554, 19.548], [8.775, 1.899, 17.875], [2.052, 5.878, 19.632], [3.781, 1.606, 14.05], [0.343, 9.708, 20.029], [5.66, 9.758, 17.981], [7.332, 5.545, 23.696], [9.084, 6.842, 23.318], [3.832, 2.734, 23.738], [3.836, 4.178, 22.213], [2.082, 0.339, 21.726], [2.156, 2.029, 17.888], [3.835, 5.544, 23.688], [7.328, 6.917, 19.97], [3.804, 7.645, 16.219], [8.999, 4.099, 15.988], [5.084, 4.143, 11.183], [0.616, 7.091, 11.848], [5.735, 4.55, 18.097], [5.672, 2.003, 17.883], [7.459, 0.353, 16.066], [1.645, 1.016, 15.687], [0.378, 5.293, 12.5], [4.819, 3.067, 14.719], [0.203, 3.187, 16.201], [2.006, 4.559, 18.084], [3.42, 10.15, 12.329], [5.865, 6.229, 15.766], [10.045, 2.81, 11.699], [1.774, 5.978, 15.803]]}, "structure_after_r2SCAN": {"cell_angstrom": [10.5, 10.5, 29.0], "elements": "O O Si O O O O Si O O O Si O O O Si O Si Si O O O O O O O Si O Si Si O O O Si O O Si O Si O Si O O O O Si O O Si O Si O O O O Si O O Si O O Si Si O O Si Si O Si Si O O O Hf O Hf O Hf Hf Hf Hf Hf O O O O O Hf O O O O O O O Hf O Hf O Hf O Hf O O Hf O Hf O Hf O O O Hf O O O O Hf O O O O O Hf O Hf Hf O O O Hf O Hf O O O O Hf O Hf O O O O O Mg Mg Mg O O Ba Ba O Mg O O O Ba O Ba", "tags": "0111011001111001111101001101100101010000011001100000110001111011000011011112221212222212111212112221222111221211112221221212112112111111222221211111111111111111", "positions_angstrom": [[8.967, 6.445, 8.303], [8.636, 5.764, 15.487], [0.85, 2.04, 11.115], [5.282, 6.074, 10.212], [9.405, 0.626, 8.189], [8.749, 8.001, 14.212], [9.246, 4.914, 10.43], [9.169, 3.607, 6.434], [5.308, 5.463, 5.475], [7.068, 3.112, 15.016], [7.573, 9.618, 12.734], [8.185, 8.073, 12.743], [4.872, 8.395, 11.053], [7.286, 8.563, 8.066], [1.901, 3.538, 7.716], [8.796, 7.34, 15.721], [8.558, 0.413, 10.687], [1.979, 4.278, 9.116], [9.68, 10.479, 9.63], [2.834, 9.482, 9.807], [4.008, 9.13, 7.555], [3.544, 4.757, 9.332], [6.119, 5.39, 7.907], [0.86, 5.498, 8.976], [6.039, 0.448, 11.122], [7.504, 1.718, 12.862], [3.455, 10.267, 8.551], [8.296, 4.242, 12.835], [3.295, 8.829, 11.236], [6.698, 5.622, 6.356], [3.082, 10.198, 5.393], [2.349, 7.647, 11.683], [2.336, 0.606, 7.727], [7.458, 0.446, 11.849], [7.866, 4.524, 6.008], [8.822, 6.969, 18.03], [9.377, 0.523, 6.562], [7.292, 7.122, 6.0], [1.704, 3.716, 6.113], [3.676, 7.601, 5.26], [1.979, 0.696, 6.132], [9.393, 7.814, 11.76], [6.75, 7.15, 12.497], [3.804, 6.419, 7.44], [4.608, 0.813, 9.074], [3.308, 1.141, 12.561], [5.967, 2.956, 10.009], [8.884, 2.026, 6.109], [8.414, 7.812, 8.977], [9.402, 3.874, 8.019], [4.685, 5.792, 8.631], [0.396, 0.261, 5.984], [1.642, 3.195, 10.254], [1.736, 1.604, 12.408], [2.661, 4.949, 5.55], [9.754, 5.168, 8.924], [0.123, 4.007, 5.751], [0.52, 0.703, 10.238], [7.152, 3.238, 13.383], [5.649, 3.785, 13.02], [7.386, 7.555, 10.176], [7.172, 8.71, 6.432], [9.649, 4.332, 11.922], [4.034, 2.035, 11.383], [8.358, 9.813, 6.063], [4.127, 9.036, 5.939], [3.829, 6.07, 5.857], [2.122, 2.226, 5.556], [6.062, 7.334, 11.024], [5.246, 1.591, 10.315], [5.762, 9.239, 5.766], [9.629, 8.862, 9.31], [7.066, 9.465, 19.921], [7.028, 2.915, 18.408], [8.734, 4.183, 17.907], [3.583, 9.184, 22.05], [0.082, 5.303, 23.53], [1.83, 1.348, 23.153], [3.563, 8.095, 17.936], [7.079, 3.94, 22.06], [5.321, 5.631, 19.502], [1.832, 6.6, 23.158], [8.821, 5.35, 21.578], [7.083, 7.748, 23.584], [8.819, 0.099, 21.566], [0.081, 7.746, 23.58], [3.58, 9.488, 19.815], [0.081, 3.937, 22.055], [8.779, 9.532, 17.953], [0.068, 1.455, 19.448], [7.008, 1.474, 19.782], [5.334, 8.07, 21.769], [3.624, 1.524, 19.496], [1.83, 5.349, 21.574], [10.271, 7.894, 16.174], [0.052, 8.175, 18.253], [7.078, 2.495, 23.582], [7.08, 9.186, 22.05], [8.828, 2.824, 21.766], [8.842, 5.557, 19.497], [8.83, 8.07, 21.766], [0.08, 9.185, 22.051], [7.075, 0.053, 23.524], [0.036, 4.187, 19.866], [7.104, 8.131, 18.373], [0.064, 6.734, 19.767], [8.827, 1.349, 23.152], [5.329, 2.823, 21.768], [1.898, 0.348, 19.372], [5.332, 5.352, 21.576], [3.606, 4.214, 19.821], [3.565, 6.74, 19.558], [0.128, 2.98, 18.102], [3.668, 3.707, 16.031], [3.582, 0.05, 23.523], [1.832, 2.82, 21.763], [0.081, 2.493, 23.575], [8.808, 0.369, 19.437], [5.328, 0.1, 21.564], [3.581, 7.744, 23.58], [7.104, 4.188, 19.968], [1.831, 8.07, 21.766], [1.822, 9.574, 17.774], [5.332, 6.599, 23.162], [5.428, 7.01, 17.967], [3.634, 3.097, 18.023], [5.329, 1.346, 23.153], [7.363, 8.02, 16.241], [1.72, 7.007, 17.93], [0.073, 0.052, 23.522], [5.266, 0.321, 19.396], [8.551, 1.672, 17.738], [1.81, 5.643, 19.496], [3.822, 1.437, 14.036], [0.099, 9.483, 19.876], [5.436, 9.537, 17.817], [7.078, 5.303, 23.54], [8.83, 6.6, 23.162], [3.578, 2.492, 23.582], [3.581, 3.936, 22.057], [1.828, 0.097, 21.57], [1.909, 1.801, 17.75], [3.581, 5.302, 23.532], [7.094, 6.693, 19.82], [3.58, 7.453, 16.075], [8.794, 3.937, 15.894], [5.02, 4.117, 11.166], [0.58, 7.006, 11.888], [5.488, 4.324, 17.947], [5.43, 1.774, 17.672], [7.156, 0.127, 15.978], [1.504, 0.839, 15.548], [0.316, 5.215, 12.54], [4.812, 2.909, 14.768], [-0.014, 2.992, 16.049], [1.762, 4.321, 17.945], [3.341, 10.052, 12.308], [5.639, 6.062, 15.643], [10.038, 2.756, 11.69], [1.598, 5.686, 15.687]]}, "run_times": ["melt and quench of 2 cells with the learned potential PET-MAD, 64 runs (160 atoms): 2,010 to 4,848 s each on 4 vCPUs (AMD EPYC, Intel Xeon).", "r²SCAN relaxation, 128 runs (160 atoms): 110 to 1,041 s each on 16 vCPUs (AMD EPYC, Intel Xeon).", "HSE06 single point, 4 runs (160 atoms): 398 to 559 s each on 16 vCPUs (AMD EPYC)."]}